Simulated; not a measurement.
{"formula": "V6FeRu5", "space_group": "Immm", "property": "relaxed structure and formation energy", "method": {"name": "r²SCAN", "program": "dft", "known_error": "On magnetic metals in our tests, it missed measured formation enthalpies by 0.08 eV per atom and volumes by 2% on average. Its competing phases and elements may have used any of our builds. Put on one zero, their energies agreed within 0.13 meV per atom in nine of ten, but about one magnetic run in fifty ended in another state."}, "notes": ["A learned potential took the relaxation's first steps, and DFT finished it. No distortion of lower symmetry was looked for, except any that an order of spins or orbitals brings, so the crystal may be unstable against one.", "The hull is built from a list of measured and predicted phases of these elements, in the same method. Most of those were relaxed by a learned potential and then loosely by DFT, which in a few left the potential's cell as it was.", "In our tests the cohesive energies of 22 transition metals missed by 0.4 eV per atom on average, and a compound carries its elements' errors in proportion.", "The states at the Fermi level are averaged over about 0.1 eV.", "A label such as V1 counts that element's sites, in the structure's order.", "The formation energy is relative to bcc V, ferromagnetic bcc Fe and hcp Ru.", "Our list of phases has no other structure of this formula, so none was compared.", "r²SCAN puts the magnetic metals Cr, Fe and Co too low in energy beside many of their compounds, so one that has been made can seem unstable, most of all where that element is among its competing phases. In our tests, the formation energies of CoSb, Co₂P, Zr₂Co, HfCo₂, FeGe, FeSi and Cr₃Si lay about 0.1 to 0.2 eV per atom above measured ones, but those of Pt's alloys with Cr or Fe (CrPt₃, FePt, FePt₃ and Fe₃Pt) lay about as far below.", "r²SCAN can give a metal moments that are too large, or that the real one lacks, and can choose the wrong order."], "values": {"formation_energy_eV_per_atom": -0.276, "energy_above_hull_meV_per_atom": 41, "cohesive_energy_eV_per_atom": 5.62, "band_gap_eV": 0.0, "states_at_fermi_level_per_eV_per_atom": 0.98, "unenhanced_sommerfeld_coefficient_mJ_per_K2_per_mol_of_atoms": 2.31, "density_g_per_cm3": 9.04, "volume_Å3_per_atom": 13.26, "magnetic_order": "ferrimagnetic", "kind_of_order_is_decided_in_this_method": true, "net_moment_μB_per_formula_unit": 0.9, "dimensions_of_bonding": 3, "is_polar": false, "nearest_neighbours_Å": {"V–Fe": 2.53, "V–Ru": 2.56}, "neighbours": {"V1": "2 Fe at 2.55 Å, 6 Ru (4 at 2.60 and 2 at 2.62 Å) and 6 V (1 at 2.88, 4 at 2.95 and 1 at 3.06 Å)", "V2": "1 Fe at 2.53 Å, 7 Ru (3 at 2.56, 2 at 2.59 and 2 at 2.61 Å) and 6 V at 2.92 to 3.06 Å", "Fe": "8 V (4 at 2.53 and 4 at 2.55 Å) and 6 Ru (2 at 2.97 and 4 at 3.02 Å)", "Ru1": "8 V (4 at 2.56 and 4 at 2.60 Å), 2 Fe at 2.97 Å and 4 Ru at 3.00 Å", "Ru2": "8 V (4 at 2.56, 2 at 2.60 and 2 at 2.61 Å), 4 Ru (2 at 2.95 and 2 at 2.97 Å) and 2 Fe at 3.02 Å", "Ru3": "8 V (4 at 2.59, 2 at 2.61 and 2 at 2.62 Å) and 6 Ru (2 at 2.95, 2 at 2.97 and 2 at 3.00 Å)"}, "lowest_mixture_of_other_formulas": [{"formula": "V5Ru3", "space_group": "Cmmm", "share_of_atoms": 0.667, "formation_energy_eV_per_atom": -0.367, "structure_is_from": "Alexandria"}, {"formula": "VFeRu2", "space_group": "Fm-3m", "share_of_atoms": 0.333, "formation_energy_eV_per_atom": -0.219, "structure_is_from": "the Materials Project"}], "energy_above_that_mixture_meV_per_atom": 41}, "structure": {"cell": {"a": 4.21, "b": 5.946, "c": 12.718}, "sites": [["V", "4g", 0, 0.2423, 0], ["V", "8l", 0, 0.2548, 0.3374], ["Fe", "2b", 0, 0.5, 0.5], ["Ru", "2c", 0.5, 0.5, 0], ["Ru", "4i", 0, 0, 0.1703], ["Ru", "4j", 0.5, 0, 0.3324]], "relaxed_in": "r²SCAN", "before_relaxation": {"source": "a calculated one from the Alexandria database", "space_group": "Immm", "cell": {"a": 4.239, "b": 5.945, "c": 12.78}, "sites": [["V", "4g", 0, 0.238, 0], ["V", "8l", 0, 0.2558, 0.3387], ["Fe", "2b", 0, 0.5, 0.5], ["Ru", "2c", 0.5, 0.5, 0], ["Ru", "4i", 0, 0, 0.1716], ["Ru", "4j", 0.5, 0, 0.3331]]}}, "run_times": {"relaxation_and_ground_state": ["The learned potential PET-OMat, first guess at the structure, which DFT may not use (12 atoms): 10 s on 4 vCPUs (AMD EPYC).", "r²SCAN single point, 2 runs (12 atoms): 16 s (320 k-points, light settings) and 17 s (64 k-points, spin-polarised) on 4 vCPUs (AMD EPYC).", "r²SCAN single point, 38 runs (spin-polarised): from 9 s (12 atoms, 243 k-points, light settings) to 2.0 min (24 atoms, 288 k-points) on 16 vCPUs, summing to 17 min.", "r²SCAN relaxation, 3 runs (spin-polarised): from 21 s (12 atoms, 243 k-points, 6 steps) to 2.4 min (24 atoms, 5×5×5 k-mesh, 7 steps) on 16 vCPUs (AMD EPYC), summing to 3.1 min.", "r²SCAN single point, 5 runs (spin-polarised, light settings): from 28 s (12 atoms, 243 k-points) to 6.2 min (24 atoms, 150 k-points) on 16 vCPUs (AMD EPYC), summing to 11 min.", "r²SCAN single point with band energies (12 atoms, 576 k-points, bands at 233 k-points, spin-polarised): 29 s on 16 vCPUs (AMD EPYC).", "Together these used 8.4 vCPU-hours."]}}